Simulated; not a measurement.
{"formula": "SrGa4O7", "space_group": "Pmn2_1", "property": "infrared spectrum", "method": {"name": "r²SCAN, from the harmonic vibrations at Γ and the Born charges", "program": "dft", "known_error": "In our tests of r²SCAN on 200 measured infrared and Raman lines of 41 crystals, half of the frequencies were within 1.6% and nine in ten within 7%, soft ones worst, but no intensity was compared with a measurement."}, "notes": ["By symmetry, the optical modes are 17A2, seen in Raman spectra alone; and 18A1 + 16B1 + 18B2, seen in both Raman and infrared spectra.", "Only a few kinds of bond are examined in naming a mode's motion, so it may also stretch others.", "The lines are at their harmonic, transverse frequencies. Stability away from Γ wasn't calculated. Intensities are areas, averaged over directions and for a mole of the formula as it's written. A relative one has the largest as 100, and is null where symmetry forbids the line. Brackets give the direction of the field that is absorbed. Only the main shares of the kinetic energy are given.", "The remaining notes are on the crystal's structure and ground state.", "The gap in r²SCAN is typically 20 to 30% too narrow, by our tests."], "caution": "Some of these results are doubtful; see the notes after them.", "structure": {"cell": {"a": 13.11, "b": 5.213, "c": 4.961}, "sites": [["Sr", "2a", 0, 0.1319, 0], ["Ga", "4b", 0.1172, 0.6696, 0.4585], ["Ga", "4b", 0.2486, 0.1816, 0.4442], ["O", "2a", 0, 0.8133, 0.3396], ["O", "4b", 0.1253, 0.7394, 0.8201], ["O", "4b", 0.1277, 0.3323, 0.3628], ["O", "4b", 0.2316, 0.8429, 0.317]], "relaxed_in": "r²SCAN", "starting_structure": "a calculated one from the Alexandria database"}, "values": {"infrared_active_lines": 52, "strongest_line_cm-1": 714, "its_intensity_km_per_mol": 829, "total_intensity_km_per_mol": 6321, "highest_polar_longitudinal_frequency_cm-1": 792, "lines": [{"frequency_cm-1": 47, "symmetry": "B1 (∥ a)", "relative_intensity": 0, "raman_active": true, "kinetic_energy": "Ga 68%, O 28%"}, {"frequency_cm-1": 51, "symmetry": "A2", "relative_intensity": null, "raman_active": true, "kinetic_energy": "Ga 67%, O 27%"}, {"frequency_cm-1": 53, "symmetry": "A1 (∥ c)", "relative_intensity": 3, "raman_active": true, "kinetic_energy": "Sr 88%"}, {"frequency_cm-1": 60, "symmetry": "B2 (∥ b)", "relative_intensity": 7, "raman_active": true, "kinetic_energy": "Sr 89%"}, {"frequency_cm-1": 82, "symmetry": "B1 (∥ a)", "relative_intensity": 14, "raman_active": true, "kinetic_energy": "Sr 72%, Ga 16%"}, {"frequency_cm-1": 84, "symmetry": "B2 (∥ b)", "relative_intensity": 3, "raman_active": true, "kinetic_energy": "Sr 48%, Ga 37%, O 15%"}, {"frequency_cm-1": 93, "symmetry": "A1 (∥ c)", "relative_intensity": 7, "raman_active": true, "kinetic_energy": "Sr 39%, Ga 39%, O 21%"}, {"frequency_cm-1": 111, "symmetry": "A2", "relative_intensity": null, "raman_active": true, "kinetic_energy": "Sr 53%, Ga 25%, O 23%"}, {"frequency_cm-1": 114, "symmetry": "B2 (∥ b)", "relative_intensity": 0, "raman_active": true, "kinetic_energy": "Ga 60%, O 40%"}, {"frequency_cm-1": 115, "symmetry": "A2", "relative_intensity": null, "raman_active": true, "kinetic_energy": "Ga 47%, Sr 36%, O 18%"}, {"frequency_cm-1": 129, "symmetry": "A1 (∥ c)", "relative_intensity": 0, "raman_active": true, "kinetic_energy": "O 39%, Sr 34%, Ga 27%"}, {"frequency_cm-1": 129, "symmetry": "A2", "relative_intensity": null, "raman_active": true, "kinetic_energy": "Ga 58%, O 39%"}, {"frequency_cm-1": 138, "symmetry": "B1 (∥ a)", "relative_intensity": 0, "raman_active": true, "kinetic_energy": "Ga 72%, O 27%"}, {"frequency_cm-1": 144, "symmetry": "A1 (∥ c)", "relative_intensity": 1, "raman_active": true, "kinetic_energy": "Ga 56%, O 42%"}, {"frequency_cm-1": 150, "symmetry": "A2", "relative_intensity": null, "raman_active": true, "kinetic_energy": "Ga 73%, O 26%"}, {"frequency_cm-1": 154, "symmetry": "B2 (∥ b)", "relative_intensity": 3, "raman_active": true, "kinetic_energy": "O 46%, Ga 29%, Sr 24%"}, {"frequency_cm-1": 165, "symmetry": "B2 (∥ b)", "relative_intensity": 0, "raman_active": true, "kinetic_energy": "O 64%, Ga 27%"}, {"frequency_cm-1": 168, "symmetry": "A1 (∥ c)", "relative_intensity": 0, "raman_active": true, "kinetic_energy": "O 57%, Ga 36%"}, {"frequency_cm-1": 172, "symmetry": "B1 (∥ a)", "relative_intensity": 3, "raman_active": true, "kinetic_energy": "O 72%, Ga 28%"}, {"frequency_cm-1": 179, "symmetry": "A2", "relative_intensity": null, "raman_active": true, "kinetic_energy": "O 56%, Ga 42%"}, {"frequency_cm-1": 203, "symmetry": "A1 (∥ c)", "relative_intensity": 4, "raman_active": true, "kinetic_energy": "Ga 64%, O 33%"}, {"frequency_cm-1": 208, "symmetry": "A1 (∥ c)", "relative_intensity": 8, "raman_active": true, "kinetic_energy": "O 67%, Ga 32%"}, {"frequency_cm-1": 211, "symmetry": "B1 (∥ a)", "relative_intensity": 5, "raman_active": true, "kinetic_energy": "Ga 57%, O 43%"}, {"frequency_cm-1": 213, "symmetry": "B2 (∥ b)", "relative_intensity": 5, "raman_active": true, "kinetic_energy": "Ga 51%, O 47%"}, {"frequency_cm-1": 213, "symmetry": "A2", "relative_intensity": null, "raman_active": true, "kinetic_energy": "Ga 75%, O 25%"}, {"frequency_cm-1": 226, "symmetry": "A2", "relative_intensity": null, "raman_active": true, "kinetic_energy": "O 61%, Ga 39%"}, {"frequency_cm-1": 227, "symmetry": "B2 (∥ b)", "relative_intensity": 24, "raman_active": true, "kinetic_energy": "O 71%, Ga 28%"}, {"frequency_cm-1": 232, "symmetry": "B1 (∥ a)", "relative_intensity": 4, "raman_active": true, "kinetic_energy": "O 58%, Ga 39%"}, {"frequency_cm-1": 245, "symmetry": "A1 (∥ c)", "relative_intensity": 9, "raman_active": true, "kinetic_energy": "Ga 62%, O 36%"}, {"frequency_cm-1": 249, "symmetry": "B1 (∥ a)", "relative_intensity": 0, "raman_active": true, "kinetic_energy": "Ga 73%, O 27%"}, {"frequency_cm-1": 254, "symmetry": "A1 (∥ c)", "relative_intensity": 28, "raman_active": true, "kinetic_energy": "O 60%, Ga 38%"}, {"frequency_cm-1": 272, "symmetry": "B2 (∥ b)", "relative_intensity": 21, "raman_active": true, "kinetic_energy": "Ga 64%, O 35%"}, {"frequency_cm-1": 276, "symmetry": "B1 (∥ a)", "relative_intensity": 2, "raman_active": true, "kinetic_energy": "Ga 62%, O 38%"}, {"frequency_cm-1": 281, "symmetry": "B2 (∥ b)", "relative_intensity": 3, "raman_active": true, "kinetic_energy": "O 59%, Ga 38%"}, {"frequency_cm-1": 291, "symmetry": "B2 (∥ b)", "relative_intensity": 1, "raman_active": true, "kinetic_energy": "Ga 71%, O 24%"}, {"frequency_cm-1": 294, "symmetry": "A2", "relative_intensity": null, "raman_active": true, "kinetic_energy": "Ga 60%, O 40%"}, {"frequency_cm-1": 307, "symmetry": "A1 (∥ c)", "relative_intensity": 1, "raman_active": true, "kinetic_energy": "Ga 55%, O 43%"}, {"frequency_cm-1": 315, "symmetry": "A2", "relative_intensity": null, "raman_active": true, "kinetic_energy": "O 75%, Ga 25%"}, {"frequency_cm-1": 327, "symmetry": "A1 (∥ c)", "relative_intensity": 1, "raman_active": true, "kinetic_energy": "O 68%, Ga 30%"}, {"frequency_cm-1": 369, "symmetry": "B1 (∥ a)", "relative_intensity": 6, "raman_active": true, "kinetic_energy": "O 59%, Ga 40%"}, {"frequency_cm-1": 377, "symmetry": "B2 (∥ b)", "relative_intensity": 12, "raman_active": true, "kinetic_energy": "O 60%, Ga 40%"}, {"frequency_cm-1": 497, "symmetry": "B1 (∥ a)", "relative_intensity": 5, "raman_active": true, "kinetic_energy": "O 82%, Ga 18%", "motion": "stretches Ga–O"}, {"frequency_cm-1": 508, "symmetry": "B2 (∥ b)", "relative_intensity": 9, "raman_active": true, "kinetic_energy": "O 81%, Ga 19%", "motion": "stretches Ga–O"}, {"frequency_cm-1": 515, "symmetry": "A2", "relative_intensity": null, "raman_active": true, "kinetic_energy": "O 74%, Ga 26%", "motion": "stretches Ga–O"}, {"frequency_cm-1": 521, "symmetry": "A1 (∥ c)", "relative_intensity": 74, "raman_active": true, "kinetic_energy": "O 79%, Ga 21%", "motion": "stretches Ga–O"}, {"frequency_cm-1": 521, "symmetry": "B1 (∥ a)", "relative_intensity": 81, "raman_active": true, "kinetic_energy": "O 75%, Ga 25%", "motion": "stretches Ga–O"}, {"frequency_cm-1": 533, "symmetry": "A2", "relative_intensity": null, "raman_active": true, "kinetic_energy": "O 82%, Ga 17%", "motion": "stretches Ga–O"}, {"frequency_cm-1": 538, "symmetry": "A1 (∥ c)", "relative_intensity": 19, "raman_active": true, "kinetic_energy": "O 76%, Ga 24%", "motion": "stretches Ga–O"}, {"frequency_cm-1": 559, "symmetry": "B2 (∥ b)", "relative_intensity": 15, "raman_active": true, "kinetic_energy": "O 79%, Ga 21%", "motion": "stretches Ga–O"}, {"frequency_cm-1": 577, "symmetry": "A1 (∥ c)", "relative_intensity": 45, "raman_active": true, "kinetic_energy": "O 87%", "motion": "stretches Ga–O"}, {"frequency_cm-1": 582, "symmetry": "B2 (∥ b)", "relative_intensity": 70, "raman_active": true, "kinetic_energy": "O 88%", "motion": "stretches Ga–O"}, {"frequency_cm-1": 587, "symmetry": "B1 (∥ a)", "relative_intensity": 12, "raman_active": true, "kinetic_energy": "O 89%", "motion": "stretches Ga–O"}, {"frequency_cm-1": 601, "symmetry": "A2", "relative_intensity": null, "raman_active": true, "kinetic_energy": "O 89%", "motion": "stretches Ga–O"}, {"frequency_cm-1": 603, "symmetry": "B2 (∥ b)", "relative_intensity": 52, "raman_active": true, "kinetic_energy": "O 88%", "motion": "stretches Ga–O"}, {"frequency_cm-1": 608, "symmetry": "A1 (∥ c)", "relative_intensity": 39, "raman_active": true, "kinetic_energy": "O 88%", "motion": "stretches Ga–O"}, {"frequency_cm-1": 614, "symmetry": "A2", "relative_intensity": null, "raman_active": true, "kinetic_energy": "O 92%", "motion": "stretches Ga–O"}, {"frequency_cm-1": 620, "symmetry": "A1 (∥ c)", "relative_intensity": 0, "raman_active": true, "kinetic_energy": "O 92%", "motion": "stretches Ga–O"}, {"frequency_cm-1": 651, "symmetry": "B1 (∥ a)", "relative_intensity": 12, "raman_active": true, "kinetic_energy": "O 94%", "motion": "stretches Ga–O"}, {"frequency_cm-1": 661, "symmetry": "B2 (∥ b)", "relative_intensity": 4, "raman_active": true, "kinetic_energy": "O 93%", "motion": "stretches Ga–O"}, {"frequency_cm-1": 714, "symmetry": "B1 (∥ a)", "relative_intensity": 100, "raman_active": true, "kinetic_energy": "O 87%", "motion": "stretches Ga–O"}, {"frequency_cm-1": 718, "symmetry": "A2", "relative_intensity": null, "raman_active": true, "kinetic_energy": "O 87%", "motion": "stretches Ga–O"}, {"frequency_cm-1": 723, "symmetry": "A1 (∥ c)", "relative_intensity": 12, "raman_active": true, "kinetic_energy": "O 87%", "motion": "stretches Ga–O"}, {"frequency_cm-1": 734, "symmetry": "B1 (∥ a)", "relative_intensity": 0, "raman_active": true, "kinetic_energy": "O 95%", "motion": "stretches Ga–O"}, {"frequency_cm-1": 735, "symmetry": "B2 (∥ b)", "relative_intensity": 21, "raman_active": true, "kinetic_energy": "O 95%", "motion": "stretches Ga–O"}, {"frequency_cm-1": 744, "symmetry": "A2", "relative_intensity": null, "raman_active": true, "kinetic_energy": "O 98%", "motion": "stretches Ga–O"}, {"frequency_cm-1": 750, "symmetry": "A1 (∥ c)", "relative_intensity": 11, "raman_active": true, "kinetic_energy": "O 97%", "motion": "stretches Ga–O"}, {"frequency_cm-1": 777, "symmetry": "B1 (∥ a)", "relative_intensity": 0, "raman_active": true, "kinetic_energy": "O 91%", "motion": "stretches Ga–O"}, {"frequency_cm-1": 785, "symmetry": "A2", "relative_intensity": null, "raman_active": true, "kinetic_energy": "O 88%", "motion": "stretches Ga–O"}, {"frequency_cm-1": 786, "symmetry": "B2 (∥ b)", "relative_intensity": 3, "raman_active": true, "kinetic_energy": "O 85%, Ga 15%", "motion": "stretches Ga–O"}]}, "ground_state": {"method": "r²SCAN", "program": "dft", "energy_above_hull_meV_per_atom": 67, "magnetic_order": "none"}, "notes_on_the_results": {"notes": ["The second strongest line, at 521 cm⁻¹, is 81% as strong as the strongest, so a small error could make them change places.", "The Born charges, as means over directions and each element's atoms, are 2.59 for Sr, 2.66 for Ga and −1.89 for O. A line's dipole needn't follow from the mean Born charges, since their principal values run from −2.55 to −1.26 for O.", "The remaining notes are on the crystal's structure and ground state.", "Another structure of this formula, a measured one (COD 2002229) in space group C2/c, lies 63 meV per atom below the crystal."]}, "run_times": {"this_property": ["r²SCAN DFPT Γ-point phonons, permittivity and Born charges with their ground state (24 atoms, 32 k-points, further k-points of its own for the field's response): 85 s on 16 vCPUs (AMD EPYC)."]}}